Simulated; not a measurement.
{"formula": "TiAlSi", "space_group": "Cmcm", "property": "orbital make-up of the electronic states", "method": {"name": "r²SCAN, with Löwdin's projections of the states", "program": "our DFT code", "known_error": "In our tests on 61 crystals, our DFT code and VASP agreed within 0.05 eV on a centre and 1 point on a share nine times in ten, but another choice of orbitals often changes a share by 10 to 60% of itself, and typically moves a centre by 0.1 eV, or by 0.3 for an early metal's d and 0.7 for a metal's p."}, "notes": ["Our DFT code projects the states on free atoms' orbitals, made orthogonal by Löwdin's method, and our own script averages over energy, so counts and shares are approximate.", "A shell's centre is the mean energy of the middle 80% of its filled states, over all its element's atoms, and its marks are the means around their 10% and 90% points. Its count includes its share of the bonds, so a formally empty shell has one too.", "Energies are from the Fermi level, and states are counted down to −17 eV. A shell may have gaps between its marks, so its centre is a mean and needn't be a level. Weight in a distant band can pull a mark far out, and the centre too.", "Densities of states are of both spins, and are converged to about 5%, except beside narrow peaks and in dips. Those at the Fermi level are averaged over about 0.1 eV, so beside a steep edge they take in its tail.", "The rest of the states lies in shells that aren't named, such as most elements' outer s, or in no orbital, as between the atoms. Most metals' empty p shells aren't projected on, so their neighbours' counts and shares take in part of that weight."], "structure": {"cell": {"a": 3.724, "b": 13.15, "c": 3.644}, "sites": [["Ti", "4c", 0, 0.0874, 0.25], ["Al", "4c", 0, 0.7499, 0.25], ["Si", "4c", 0, 0.4312, 0.25]], "relaxed_in": "r²SCAN", "starting_structure": "a calculated one from the Alexandria database"}, "values": {"filled_shells": {"Ti 3d": {"electrons_per_atom": 3.1, "centre_eV": -1.99, "lower_mark_eV": -5.5, "upper_mark_eV": -0.3}, "Al 3p": {"electrons_per_atom": 2.2, "centre_eV": -3.9, "lower_mark_eV": -8.9, "upper_mark_eV": -1.0}, "Si 3p": {"electrons_per_atom": 2.8, "centre_eV": -3.98, "lower_mark_eV": -8.1, "upper_mark_eV": -1.6}}, "states_at_the_fermi_level_per_eV_per_atom": 0.37, "mean_states_per_eV_per_atom_in_ranges_from_the_fermi_level": {"−1.5 to 0 eV": 0.49, "−0.3 to 0 eV": 0.42, "0 to 0.3 eV": 0.39, "0 to 1.5 eV": 0.46}, "shares_at_the_fermi_level_percent": {"Ti 3d": 70, "Al 3p": 14, "Si 3p": 7, "the rest": 9}, "states_at_the_fermi_level_per_eV_per_atom_of_its_element": {"Ti 3d": 0.77, "Al 3p": 0.16, "Si 3p": 0.074}}, "ground_state": {"method": "r²SCAN", "program": "our DFT code", "energy_above_hull_meV_per_atom": 55, "magnetic_order": "none"}, "notes_on_the_results": {"notes": ["Within 1.5 eV of the Fermi level the density of states, per eV and atom and averaged over about 0.1 eV, is highest (0.75) at the upper end of that range. Within 1.5 eV of the Fermi level it is lowest (0.36) at +0.05 eV."]}, "run_times": {"this_property": ["Our DFT code, r²SCAN single point with density of states (6 atoms, 10×10×10 k-mesh, 18×18×18 k-mesh for the density of states): 11 s on 16 vCPUs (AMD EPYC)."]}}